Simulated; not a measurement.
{"what": "The passage of one Ag atom through monolayer 1T-SnS₂ with one S vacancy in the upper face.", "series": ["Metals through monolayer 1T-SnS₂ with one S vacancy in the upper face (the metal changes)", "Ag through openings in monolayer 1T-SnS₂ (the opening changes)", "Ag through sheets with one chalcogen vacancy in the upper face (the sheet changes)"], "method": "Plane-wave PAW DFT in our DFT code, with a smooth cutoff about 420 eV, Gaussian smearing of 0.01 eV, a dipole correction and a search for lower electronic states at each minimum and top. Structures, and every value that names no other method, are from r²SCAN+rVV10 on Γ alone, at its own lattice constant. The values of HSE06+rVV10, rev-vdW-DF2, RPBE are single points at those structures, and not their own minima or saddles. HSE06's rVV10 has our DFT code's own fitted damping. RPBE has no dispersion. Each value under energies includes the change that r²SCAN+rVV10 gave on a Γ-centred 3×3 k-mesh. The periodic cell is neutral, with one guest, and the sheet free-standing, with no substrate, metal film or field. Energies are static, with no zero-point or thermal terms, and with collinear spin and no spin–orbit coupling.", "search": "The learned potential PET-MAD-S 1.6 proposed the structures: it dropped the atom on up to ten spots of each face (or of one, where they're alike) and put it at 16 random places in the sheet, all within 2.7 Å of the defect's middle, and relaxed 15 ways through, of which 1 had its minima relaxed in DFT. The minima and tops given here were then relaxed in r²SCAN+rVV10, with every atom free and the cell fixed, the tops by a climbing elastic band. The atom was also dropped into the widest channel in r²SCAN+rVV10 itself. The path is the lowest over all those hops, which may be joined through copies by symmetry. Hops that looked far lower than the highest weren't climbed. No path was tried on which the atom stays behind in place of one of the sheet's, so a lower route may exist.", "lab_check": "The barriers are unchecked, as we found no measured one for a metal's passage through a known opening. Against related measurements, mostly on supported sheets or bulk crystals, r²SCAN+rVV10 missed two of our marks. Taking a top under the free atom's energy plus 0.3 eV as passable, it gave 4 of 5 reported outcomes (3 of them inferred with DFT's help), but not the only one that was blocked, Au at bilayer silica. For K on graphene it gave a binding 46% (0.46 eV) stronger, and a height just over 7% lower, than those on graphite, against marks of 25% and 7%. It met our marks on 6 bond lengths in graphene's holes (1.2% off on average; 4 are EXAFS fits of N-doped carbon powders) and on adatoms' sites and magnetism (5 of 6 right, but not Co's site).", "known_errors": "The search can miss a lower path or minimum. A second one, with other random starts and twice the effort, moved 5 of 58 random cases' barriers by over 0.1 eV: one down by 0.4 eV (53%), and four up by 8 to 14%. Another learned potential led DFT to a barrier over 0.1 eV lower in 2 of 27 (by 4 to 5%), and to such a deeper minimum in 1 of 28 (by 7% of its binding). Cells about twice as large moved 10 barriers by 0.05 eV on average (1.5% of their mean, but 45% of the smallest), and their binding energies by up to 7%, though the cases that depend most on the k-mesh weren't among them. In 4 cases VASP, on the same structures, differed by up to 0.02 eV in the barrier (at most 8%) and up to 0.13 eV in the binding energy (29% of that one).", "definitions": "A minimum counts if the guest has pulled none of the sheet's atoms from its place and lies within 3.5 Å of the defect's axis, or else only where no other was found. A landing is the lowest such one that an atom dropped from that side relaxed into, which can lie within the sheet, or at which the proposed paths stopped at over 2.0 Å from the middle on that side, if the way from there has the same top. A barrier is the path's top over that landing, so it leaves out the energy to get away again afterwards. The binding energy is the free atom's and the empty sheet's, less that of the deepest minimum that counts, which needn't lie on the path. A height is over the sheet's middle plane, as that lies about the atom. The solid metal is fcc Ag. An atom is out of its place if it has lost over half of its bonds or, except at a landing, if the guest has taken its site. Such exchanges weren't searched for, and can lie much deeper.", "empty_sheet": {"cell": "Sn16S31", "unstrained_lattice_constant_A": 3.655, "faces_are_alike": false, "widest_straight_channel_radius_to_the_nuclei_A": 1.97, "cell_moment_muB": {"r²SCAN+rVV10": 0.0, "HSE06+rVV10": 0.0, "rev-vdW-DF2": 0.0, "RPBE": 0.0}, "highest_filled_and_lowest_empty_level_from_the_upper_vacuum_eV": {"r²SCAN+rVV10": [-6.21, -5.1], "HSE06+rVV10": [-6.47, -4.92]}, "about": "This is the lowest form that was found from starts near the plain cut. One whose atoms have hopped to other sites could be lower.", "largest_move_as_the_opening_relaxed_A": 0.54}, "free_atom_moment_muB": {"r²SCAN+rVV10": 1.0, "HSE06+rVV10": 1.0, "rev-vdW-DF2": 1.0, "RPBE": 1.0}, "energies": {"barrier_from_above_eV": {"r²SCAN+rVV10": 1.35, "HSE06+rVV10": 1.29, "rev-vdW-DF2": 1.33, "RPBE": 1.46}, "barrier_from_below_eV": {"r²SCAN+rVV10": 1.32, "HSE06+rVV10": 1.36, "rev-vdW-DF2": 1.37, "RPBE": 1.5}, "binding_energy_eV": {"r²SCAN+rVV10": 2.3, "HSE06+rVV10": 2.02, "rev-vdW-DF2": 1.99, "RPBE": 1.26}, "top_over_the_free_atom_eV": {"r²SCAN+rVV10": -0.95, "HSE06+rVV10": -0.73, "rev-vdW-DF2": -0.66, "RPBE": 0.21}, "deepest_minimum_over_the_solid_metal_eV": {"r²SCAN+rVV10": 0.87}, "top_over_the_solid_metal_eV": {"r²SCAN+rVV10": 2.21}, "deepest_minimum_over_an_adatom_on_the_perfect_sheet_eV": {"r²SCAN+rVV10": -0.59, "HSE06+rVV10": -0.49, "rev-vdW-DF2": -0.41, "RPBE": -0.35}, "top_over_an_adatom_on_the_perfect_sheet_eV": {"r²SCAN+rVV10": 0.75, "HSE06+rVV10": 0.8, "rev-vdW-DF2": 0.92, "RPBE": 1.12}}, "rates": {"about": "log₁₀ of the passages a second of an atom at the upper landing, by Arrhenius's law with an assumed, and not calculated, attempt frequency of 10¹³ per second. It leaves out getting away on the far side, and the atom's leaving by easier ways.", "at_100_C": {"r²SCAN+rVV10": -5.2, "HSE06+rVV10": -4.4, "rev-vdW-DF2": -5.0, "RPBE": -6.7, "spread_in_decades": 2.3}, "at_400_C": {"r²SCAN+rVV10": 2.9, "HSE06+rVV10": 3.3, "rev-vdW-DF2": 3.0, "RPBE": 2.1, "spread_in_decades": 1.3}}, "landing_from_above": {"height_A": 1.77, "nearest_neighbours_A": {"Sn": [2.8, 2.8, 2.85]}, "guest_hirshfeld_moment_muB": 0.04, "guest_bader_charge_e": 0.01, "largest_move_of_a_sheet_atom_A": 0.48, "cell_moment_muB": {"r²SCAN+rVV10": 1.0, "HSE06+rVV10": 1.0, "rev-vdW-DF2": 1.0, "RPBE": 1.0}, "highest_filled_and_lowest_empty_level_from_the_upper_vacuum_eV": {"r²SCAN+rVV10": [-5.29, -5.08], "HSE06+rVV10": [-5.43, -4.92]}}, "landing_from_below": {"nearest_neighbours_A": {"S": [2.37, 2.38, 2.67], "Sn": [2.89]}, "guest_hirshfeld_moment_muB": 0.01, "guest_bader_charge_e": 0.41, "largest_move_of_a_sheet_atom_A": 0.5, "cell_moment_muB": {"r²SCAN+rVV10": 1.0, "HSE06+rVV10": 1.0, "rev-vdW-DF2": 1.0, "RPBE": 1.0}, "highest_filled_and_lowest_empty_level_from_the_upper_vacuum_eV": {"r²SCAN+rVV10": [-5.57, -5.19], "HSE06+rVV10": [-5.74, -5.02]}}, "top_of_the_path": {"height_A": 0.41, "nearest_neighbours_A": {"Sn": [2.54, 2.63, 2.65], "S": [2.67]}, "guest_hirshfeld_moment_muB": 0.11, "guest_bader_charge_e": 0.03, "largest_move_of_a_sheet_atom_A": 0.98, "cell_moment_muB": {"r²SCAN+rVV10": 1.0, "HSE06+rVV10": 1.0, "rev-vdW-DF2": 1.0, "RPBE": 1.0}, "highest_filled_and_lowest_empty_level_from_the_upper_vacuum_eV": {"r²SCAN+rVV10": [-5.52, -5.16], "HSE06+rVV10": [-5.71, -4.98]}, "energy_of_bending_the_sheet_alone_eV": 1.51}, "path": {"about": "From above to below, in r²SCAN+rVV10, without the finer mesh. Energies count from the landing from above, and the images' include the smearing's entropy.", "steps": [{"minimum_eV": 0.0, "height_A": 1.77, "nearest_neighbours_A": {"Sn": [2.8, 2.8, 2.85]}}, {"hop": "climbed", "top_eV": 1.42, "images_height_A": [1.77, 1.77, 1.74, 1.38, 0.41, -0.35, -0.99, -1.86, -2.48], "images_eV": [0.0, 0.01, 0.06, 0.66, 1.42, 1.0, 0.71, 0.32, 0.1], "images_cell_moment_muB": [1.0, 1.0, 1.0, 1.0, 1.0, 1.0, 1.0, 1.0, 1.0]}, {"minimum_eV": 0.1, "nearest_neighbours_A": {"S": [2.37, 2.38, 2.67], "Sn": [2.89]}}], "crosses_this_far_from_the_axis_A": 0.4}, "structures": {"about": "Cartesian positions in Å, from r²SCAN+rVV10, of the guest and of 24 of the sheet's atoms about its way.", "cell": [[14.62, 0.0, 0.0], [-7.31, 12.662, 0.0], [0.0, 0.0, 17.0]], "empty": ["Sn -1.66 0.96 0.51", "S -1.89 -1.12 -1.50", "Sn -3.61 4.19 0.14", "S -1.78 3.39 1.67", "S -3.45 1.99 -1.14", "Sn 1.84 -5.31 -0.04", "Sn -0.08 -2.30 -0.35", "S 1.70 -3.05 1.30", "S 0.00 -4.39 -1.63", "Sn 1.95 1.22 -0.35", "S 3.49 0.05 1.30", "S 1.73 -1.00 -1.58", "Sn -0.02 4.22 0.03", "S 1.86 3.09 1.40", "S 0.03 2.20 -1.50", "Sn 3.62 -2.09 -0.10", "S 3.81 2.20 -1.63", "Sn -5.43 1.03 0.14", "S -3.83 -0.15 1.67", "S -5.50 -1.03 -1.41", "Sn -1.86 -5.31 -0.01", "Sn -3.67 -2.10 0.03", "S -1.75 -3.16 1.40", "S -3.67 -4.22 -1.45"], "landing_from_above": ["Ag 0.00 -0.35 1.70", "Sn -1.80 1.06 0.08", "S -1.86 -1.06 -1.58", "Sn -3.64 4.22 0.06", "S -1.84 3.23 1.57", "S -3.61 2.10 -1.39", "Sn 1.84 -5.31 -0.04", "Sn 0.00 -2.25 -0.42", "S 1.71 -3.07 1.34", "S 0.00 -4.38 -1.63", "Sn 1.80 1.06 0.08", "S 3.71 -0.07 1.51", "S 1.86 -1.06 -1.58", "Sn 0.00 4.23 0.08", "S 1.84 3.23 1.56", "S 0.00 2.18 -1.42", "Sn 3.65 -2.09 -0.03", "S 3.62 2.10 -1.39", "Sn -5.48 1.05 0.03", "S -3.71 -0.07 1.51", "S -5.49 -1.05 -1.47", "Sn -1.84 -5.31 -0.04", "Sn -3.65 -2.09 -0.03", "S -1.71 -3.07 1.34", "S -3.66 -4.22 -1.47"], "landing_from_below": ["Ag -1.36 0.85 -2.18", "Sn -1.73 1.02 0.68", "S -1.93 -1.44 -1.85", "Sn -3.64 4.24 0.15", "S -1.78 3.37 1.67", "S -3.51 2.03 -1.13", "Sn 1.84 -5.31 -0.04", "Sn -0.02 -2.33 -0.52", "S 1.68 -3.07 1.27", "S 0.02 -4.49 -1.67", "Sn 1.80 1.15 -0.17", "S 3.60 -0.04 1.42", "S 1.78 -1.08 -1.67", "Sn 0.01 4.28 -0.01", "S 1.81 3.23 1.46", "S 0.31 2.49 -1.79", "Sn 3.62 -2.08 -0.08", "S 3.74 2.13 -1.47", "Sn -5.49 1.04 0.15", "S -3.79 -0.16 1.64", "S -5.50 -1.01 -1.42", "Sn -1.85 -5.32 -0.05", "Sn -3.68 -2.12 -0.06", "S -1.71 -3.07 1.27", "S -3.70 -4.25 -1.48"], "top_of_the_path": ["Ag -0.25 -0.14 0.40", "Sn -2.14 1.30 1.28", "S -1.82 -1.08 -1.54", "Sn -3.68 4.27 0.25", "S -1.90 3.65 1.97", "S -3.42 1.99 -0.84", "Sn 1.87 -5.34 -0.16", "Sn 0.07 -2.48 -0.79", "S 1.70 -3.08 1.08", "S 0.01 -4.62 -1.86", "Sn 1.93 1.22 -0.18", "S 3.65 -0.08 1.29", "S 1.90 -1.15 -1.88", "Sn 0.02 4.22 0.08", "S 1.89 3.18 1.51", "S -0.01 2.27 -1.41", "Sn 3.65 -2.10 -0.28", "S 3.74 2.16 -1.57", "Sn -5.52 1.06 0.23", "S -4.03 -0.21 1.90", "S -5.41 -0.97 -1.37", "Sn -1.87 -5.32 -0.09", "Sn -3.58 -2.11 -0.01", "S -1.64 -3.16 1.23", "S -3.66 -4.21 -1.52"]}, "run_times": ["relaxation with r²SCAN+rVV10 in our DFT code (3 atoms): 7 s on 8 vCPUs (AMD EPYC).", "starting structures, relaxed by the learned potential PET-MAD-S 1.6 (47 atoms): 28 s on 4 vCPUs (AMD EPYC).", "r²SCAN+rVV10 relaxations in our DFT code, with searches for lower electronic states, 21 runs (47 to 48 atoms): 24 to 206 s each on 16 vCPUs (AMD EPYC).", "a search for resting places and paths, by the learned potential PET-MAD-S 1.6 (48 atoms): 587 s on 8 vCPUs (AMD EPYC).", "r²SCAN+rVV10 climbing elastic band in our DFT code, with a search for lower electronic states at its top (48 atoms): 551 s on 16 vCPUs (AMD EPYC).", "single points in our DFT code, with searches for lower electronic states, by r²SCAN+rVV10, rev-vdW-DF2, RPBE, 5 runs (1 to 48 atoms): 34 to 767 s each on 16 vCPUs (AMD EPYC).", "HSE06+rVV10 single point in our DFT code, started from r²SCAN+rVV10's, with searches for lower electronic states, 5 runs (1 to 48 atoms): 17 to 31 s each on one H200.", "single points in our DFT code, with searches for lower electronic states, by r²SCAN+rVV10 (47 atoms): 28 s on 16 vCPUs (AMD EPYC).", "r²SCAN+rVV10 relaxation of the solid metal in our DFT code (1 atoms): 7 s on 8 vCPUs (AMD EPYC)."]}